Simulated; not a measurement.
{"formula": "Fe2IrPt", "space_group": "I4/mmm", "property": "magnetic moments under pressure", "method": {"name": "r²SCAN, from cells of slightly less and more volume with the shape and atoms relaxed, at 0 K", "program": "dft", "known_error": "In our tests of r²SCAN on three strongly magnetic metals, the net moment's fall with pressure was within 12% of the measured one in two of them, but three times too small in YFe₂, and in 29 crystals whose d ln m/d ln V was 1 or more, another meta-GGA found no magnetic order in half, and typically differed by a factor of two in the rest."}, "notes": ["The values leave out spin–orbit coupling.", "The remaining notes are on the crystal's structure and ground state.", "r²SCAN puts the magnetic metals Cr, Fe and Co too low in energy beside many of their compounds, so one that has been made can seem unstable, most of all where that element is among its competing phases.", "r²SCAN can give a metal moments that are too large, or that the real one lacks, and can choose the wrong order."], "values": {"log_moment_slope_with_log_volume": 0.54, "hydrostatic_bulk_modulus_GPa": 233}, "structure": {"cell": {"a": 3.94, "c": 7.006}, "sites": [["Fe", "4d", 0, 0.5, 0.25], ["Ir", "2a", 0, 0, 0], ["Pt", "2b", 0, 0, 0.5]], "relaxed_in": "r²SCAN", "starting_structure": "a calculated one from the Alexandria database"}, "ground_state": {"method": "r²SCAN", "program": "dft", "energy_above_hull_meV_per_atom": 5, "magnetic_order": "antiferromagnetic"}, "notes_on_the_results": {"notes": ["With 2% less and more volume (steps of 0.02 in ln V), and the shape and atoms relaxed, in the same magnetic order, the pressure changes by +4.88 and −4.44 GPa, which is a bulk modulus of 233 GPa. Each 1% of volume changes a by 0.36% and c by 0.27%.", "The integral of the spin density's size, which is 1.78 μB per atom, changes by −1.11% when squeezed and by +1.05% when stretched, so d ln m/d ln V is 0.54."]}, "run_times": {"this_property": ["r²SCAN relaxation in a fixed cell, 7 runs (4 atoms, 3,888 k-points, spin-polarised, 1 step): 13 to 15 s each on 16 vCPUs (AMD EPYC), summing to 1.7 min."]}}